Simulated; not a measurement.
{"formula": "CrPaTe4", "space_group": "C2/m", "property": "band gap", "method": {"name": "HSE06, without phonons or spin–orbit coupling", "program": "dft", "known_error": "In our tests on 44 magnetic insulators of 3d metals, HSE06 missed the measured gap, mostly an edge of absorption, by 0.7 eV on average, and was usually too wide."}, "notes": ["Whether the gap is direct is judged in the zone of the magnetic cell, which is twice as large as the crystal's primitive cell and folds its bands.", "HSE06 can open a false gap in a magnetic chalcogenide, pnictide or intermetallic compound of V, Cr, Fe, Co or Ni that is really a metal, or make a real gap far too wide: in one of our tests three times the measured one.", "HSE06 with spin–orbit coupling isn't set up here for magnets.", "Spin–orbit coupling, which is left out, may change this gap.", "The remaining notes are on the crystal's structure and ground state.", "Few compounds of Pa have been made, so a missing competing phase is likelier than usual.", "r²SCAN+rVV10 can choose the wrong magnetic order, or give one to a crystal that really has none."], "structure": {"cell": {"a": 15.298, "b": 4.167, "c": 6.826, "beta": 117.19}, "sites": [["Cr", "2a", 0, 0, 0], ["Pa", "2d", 0, 0.5, 0.5], ["Te", "4i", 0.1303, 0, 0.8151], ["Te", "4i", 0.3788, 0, 0.7353]], "relaxed_in": "r²SCAN+rVV10", "starting_structure": "a calculated one from the Alexandria database"}, "values": {"band_gap_eV": 1.36, "gap_type": "direct", "least_direct_gap_eV": 1.36, "band_gap_with_spin_orbit_eV": null}, "ground_state": {"method": "r²SCAN+rVV10", "program": "dft", "energy_above_hull_meV_per_atom": 53, "band_gap_eV": 0.91, "band_gap_with_spin_orbit_eV": 0.73, "magnetic_order": "antiferromagnetic"}, "run_times": {"this_property": ["HSE06 single point with band energies (12 atoms, 30 k-points, bands at 9 k-points, spin-polarised): 13 min on 16 vCPUs (Intel Xeon).", "PBEsol+U single point (12 atoms, 12 k-points, spin-polarised): 21 s on 4 vCPUs (Intel Xeon).", "HSE06 single point (12 atoms, 30 k-points, spin-polarised): 6.2 min on 16 vCPUs (Intel Xeon).", "Together these used 5.1 vCPU-hours."]}}